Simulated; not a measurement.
{"formula": "LuVO4", "space_group": "I4_1/amd", "property": "the optical frequencies, with the atoms that move in each", "method": {"name": "lattice dynamics at Γ, starting from the crystal as relaxed in r²SCAN", "program": "our DFT code", "run_in": "r²SCAN", "as_run": ["Our DFT code calculated the vibrations at Γ by perturbation theory in r²SCAN, for the relaxed crystal."], "in_general": "The harmonic frequencies at the zone centre of the primitive cell are calculated in the ground state's own method and magnetic order, for a metal or an insulator. They leave out the longitudinal shift, anharmonicity and the rest of the zone, so they can't show that a crystal is stable. Against 15 or more crystals' measurements, r²SCAN's and HSE06's highest frequency was typically 2 or 3% off, more if soft. Our DFT code gives the force constants, or VASP the forces on displaced atoms, from which our own scripts take them. The scripts impose the crystal's symmetry and the acoustic sum rule, and find the modes."}, "notes": ["Our DFT code calculated the vibrations at Γ by perturbation theory in r²SCAN, for the relaxed crystal."], "values": {"lowest_optical_vibration_at_Γ_in_cm⁻¹": 97, "highest_vibration_at_Γ_without_the_longitudinal_shift_in_cm⁻¹": 922}, "structure": {"origin_choice": 2, "cell": {"a": 7.016, "c": 6.215}, "sites": [["Lu", "4a", 0, 0.75, 0.125], ["V", "4b", 0, 0.25, 0.375], ["O", "16h", 0, 0.0631, 0.1996]], "relaxed_in": "r²SCAN", "starting_structure": "a measured one from the Crystallography Open Database"}, "notes_on_the_results": {"notes": ["Optical vibrations at Γ in cm⁻¹, each with the element that has the largest share of its kinetic energy: 97 (100% O), 107 (×2, 85% Lu), 115 (97% Lu), 159 (×2, 85% O), 182 (×2, 35% O), 189 (50% O), 189 (100% O), 243 (×2, 94% O), 250 (×2, 51% O), 267 (100% O), 269 (51% O), 316 (×2, 81% O), 358 (100% O), 380 (100% O), 397 (×2, 87% O), 449 (65% O), 455 (100% O), 494 (79% O), 799 (×2, 68% O), 828 (63% O), 841 (70% O), 857 (×2, 71% O), 903 (100% O), 922 (100% O). In a polar crystal these are the transverse frequencies.", "Each element's frequency in cm⁻¹, if one of its atoms moved in every primitive cell, all in step, with the other atoms held, as a root mean square over sites and directions: Lu 132, V 516 and O 507. The root mean square of all the frequencies at Γ, with the three acoustic ones as zero, is 467 cm⁻¹."]}, "run_times": {"this_calculation": ["Our DFT code, r²SCAN DFPT Γ-point phonons with their ground state (12 atoms, 4×4×4 k-mesh): 13 s on 16 vCPUs (AMD EPYC)."]}}